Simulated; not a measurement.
{"material": "amorphous BaSiO₃ on Si", "family": "amorphous insulators on silicon, germanium and other cubic channels", "design": {"channel": "Si", "host": "Ba", "guest": "Si", "share": 0.5, "nitrogen": 0}, "what": "one periodic stack of amorphous BaSiO₃ and Si(001), with two interfaces", "formula": "Ba23O85Si111", "method": "A stack is periodic, with two abrupt interfaces on Si(001), and has no native oxide, interlayer, hydrogen or fixed charge. The insulator has just enough extra anions to take the electrons of the faces' cut bonds. The insulator was melted and quenched between the faces by the learned potential PET-MAD, with every mass set to 25 u, under restraints that keep the channel whole, its back bonds free of anions, the anions apart and the film unpolarised. Then r²SCAN relaxed it for up to about eight steps at one k-point, with the channel's inner planes held, and lined up the two sides by the potentials at their atoms. The insulator's edges are medians over 6 cells of the glass alone, which PET-MAD quenched and r²SCAN relaxed. They are from PBE0 with 1/ε∞ of exact exchange, in one snapshot of PET-MAD's zero-point and 300 K vibrations. The channel's edges are HSE06's at r²SCAN's lattice, with the valence edge raised as spin–orbit coupling raises r²SCAN's. The code is our DFT code, but for the channel's lattice and spin–orbit shift and the glass's ε∞, which are VASP's.", "check_against_measurements": {"summary": "This method failed its check, against internal photoemission from one group on 12 channels and photoemission from seven groups on silicon. Between channels, a change in the insulator's conduction edge over the channel's valence edge was 0.68 eV off (root mean square), where 0.5 was allowed and predicting no change gives 0.70. A change of insulator was 0.69 eV off for electrons, against 0.64, and 0.87 for holes, against 0.92. Without silica, both were about twice as far off as predicting no change. Against internal photoemission, the conduction edges of insulators other than silica lay 0.5 eV too low on silicon, on average, and 0.5 eV too high on germanium. Barriers for holes were 0.7 eV too high on average, and Al₂O₃'s and HfO₂'s on silicon 0.9 to 2.3 eV too high. Nine of the alloy channels weren't compared, SiGe among them. The channel's gap, which the barrier for electrons subtracts, is unchecked, as are the density, the permittivity and the bonds.", "properties": {}}, "caveats": ["The potential feels no long-range field, and it sets where the ions near the interface end up, and so the interface's dipole. Melting eight pairs again in r²SCAN moved their mean barriers by up to 0.7 eV, and the standard errors leave that out.", "A stack has a gap if r²SCAN gives it over 0.3 eV at its one k-point. The others are averaged in, and the mean is unsound if they are the majority.", "By our own rule, a cell is partly crystallised if its cations' strongest Bragg peak is over half a perfect crystal's. Glassy ones have 0.15 to 0.4 of it, and some lie between.", "The hybrid's gaps of these glasses can miss those of real films by about 2 eV either way. Silica's is 9.9 eV against a measured 8.9 (Afanas'ev and Stesmans, 2000)."], "against_photoemission": "This very pair wasn't compared. In the check's Si₀.₆Hf₀.₄O₂ on Si, the insulator's conduction edge over the channel's valence edge is 0.28 eV above one group's measured value, and the barrier for holes is 1.22 eV above one group's measured value. In the check's SiO₂ on Si, the insulator's conduction edge over the channel's valence edge is 0.11 eV below the median of 3 series of measurements (whose values span 0.2 eV), and the barrier for holes is 1.13 eV above the median of 5 series of measurements (whose values span 0.5 eV). This design may miss by another amount.", "this_stack": {"electron_barrier_ev": 2.263, "hole_barrier_ev": 3.524, "r2scan_gap_at_one_k_point_ev": 0.664}, "mean_of_all_stacks": {"electron_barrier_ev": 1.823, "hole_barrier_ev": 3.963, "percent_with_a_gap": 80.0}, "partly_crystallised": false, "strongest_bragg_peak_of_the_cations": 0.162, "mean_atom_of_the_channel_faces": {"bonds_to_insulator_anions": 1.938, "bonds_to_insulator_cations": 0.0, "bonds_along_the_face": 0.0, "share_with_under_four_bonds": 0.062}, "largest_force_left_ev_angstrom": 0.098, "quench_ps": 13.8, "structure_from_learned_potential": {"lattice_angstrom": [[10.88, 0.0, 0.0], [0.0, 10.88, 0.0], [0.0, 0.0, 34.847]], "sites_fractional": [["Si", 0.0412, 0.0265, 0.3931], ["Si", 0.253, 0.2351, 0.3905], ["Si", 0.99, 0.4781, 0.3905], ["Si", 0.2688, 0.774, 0.3849], ["Si", 0.4785, 0.98, 0.3958], ["Si", 0.7892, 0.2652, 0.3948], ["Si", 0.5363, 0.5245, 0.377], ["Si", 0.7293, 0.7277, 0.3996], ["Si", 0.1317, 0.3705, 0.3519], ["Si", 0.3842, 0.1206, 0.3514], ["Si", 0.1288, 0.8843, 0.3487], ["Si", 0.3753, 0.6263, 0.349], ["Si", 0.6419, 0.3624, 0.3517], ["Si", 0.8885, 0.1257, 0.3536], ["Si", 0.6295, 0.8747, 0.3575], ["Si", 0.8764, 0.6296, 0.3563], ["Si", 0.0032, 0.251, 0.3121], ["Si", 0.2556, 0.0053, 0.3107], ["Si", 0.9989, 0.7511, 0.3138], ["Si", 0.2491, 0.4985, 0.3121], ["Si", 0.5032, 0.25, 0.3128], ["Si", 0.7526, 0.0004, 0.3157], ["Si", 0.5076, 0.7567, 0.313], ["Si", 0.7555, 0.5057, 0.3134], ["Si", 0.125, 0.125, 0.2732], ["Si", 0.375, 0.375, 0.2732], ["Si", 0.125, 0.625, 0.2732], ["Si", 0.375, 0.875, 0.2732], ["Si", 0.625, 0.125, 0.2732], ["Si", 0.875, 0.375, 0.2732], ["Si", 0.625, 0.625, 0.2732], ["Si", 0.875, 0.875, 0.2732], ["Si", 0.0, 0.0, 0.2342], ["Si", 0.25, 0.25, 0.2342], ["Si", 0.0, 0.5, 0.2342], ["Si", 0.25, 0.75, 0.2342], ["Si", 0.5, 0.0, 0.2342], ["Si", 0.75, 0.25, 0.2342], ["Si", 0.5, 0.5, 0.2342], ["Si", 0.75, 0.75, 0.2342], ["Si", 0.125, 0.375, 0.1951], ["Si", 0.375, 0.125, 0.1951], ["Si", 0.125, 0.875, 0.1951], ["Si", 0.375, 0.625, 0.1951], ["Si", 0.625, 0.375, 0.1951], ["Si", 0.875, 0.125, 0.1951], ["Si", 0.625, 0.875, 0.1951], ["Si", 0.875, 0.625, 0.1951], ["Si", 0.0, 0.25, 0.1561], ["Si", 0.25, 0.0, 0.1561], ["Si", 0.0, 0.75, 0.1561], ["Si", 0.25, 0.5, 0.1561], ["Si", 0.5, 0.25, 0.1561], ["Si", 0.75, 0.0, 0.1561], ["Si", 0.5, 0.75, 0.1561], ["Si", 0.75, 0.5, 0.1561], ["Si", 0.125, 0.125, 0.1171], ["Si", 0.375, 0.375, 0.1171], ["Si", 0.125, 0.625, 0.1171], ["Si", 0.375, 0.875, 0.1171], ["Si", 0.625, 0.125, 0.1171], ["Si", 0.875, 0.375, 0.1171], ["Si", 0.625, 0.625, 0.1171], ["Si", 0.875, 0.875, 0.1171], ["Si", 0.9963, 0.9972, 0.0774], ["Si", 0.2445, 0.2576, 0.0781], ["Si", 0.9927, 0.5049, 0.0758], ["Si", 0.2491, 0.7506, 0.0777], ["Si", 0.4916, 0.0052, 0.0794], ["Si", 0.7499, 0.2523, 0.0771], ["Si", 0.4988, 0.4976, 0.0775], ["Si", 0.7507, 0.7533, 0.0764], ["Si", 0.1102, 0.3696, 0.0375], ["Si", 0.3715, 0.1343, 0.0402], ["Si", 0.1232, 0.8727, 0.0378], ["Si", 0.3669, 0.6179, 0.039], ["Si", 0.6247, 0.377, 0.0368], ["Si", 0.8654, 0.1168, 0.0385], ["Si", 0.611, 0.8779, 0.0415], ["Si", 0.8757, 0.6359, 0.0328], ["Si", 0.0055, 0.2182, 0.9978], ["Si", 0.226, 0.0274, 0.0044], ["Si", 0.0352, 0.7354, 0.9913], ["Si", 0.2229, 0.5095, 0.0007], ["Si", 0.5152, 0.2302, 0.999], ["Si", 0.713, 0.0124, 0.0008], ["Si", 0.5067, 0.7335, 0.0035], ["Si", 0.7245, 0.5265, 0.9975], ["O", 0.3308, 0.3763, 0.6458], ["O", 0.9942, 0.7953, 0.7992], ["Ba", 0.6351, 0.6542, 0.9147], ["O", 0.8991, 0.3209, 0.7493], ["Ba", 0.7752, 0.5869, 0.5096], ["Ba", 0.6551, 0.317, 0.9033], ["O", 0.0594, 0.872, 0.8745], ["O", 0.6182, 0.1257, 0.9864], ["O", 0.2543, 0.5629, 0.4743], ["O", 0.3907, 0.7638, 0.4907], ["Ba", 0.4612, 0.9079, 0.5487], ["Si", 0.114, 0.7666, 0.9057], ["O", 0.443, 0.3497, 0.544], ["Ba", 0.8875, 0.0343, 0.9166], ["Si", 0.7911, 0.3252, 0.7815], ["O", 0.7865, 0.4694, 0.7957], ["Ba", 0.5353, 0.3717, 0.703], ["Si", 0.974, 0.883, 0.834], ["O", 0.5883, 0.4593, 0.8417], ["Ba", 0.8026, 0.1233, 0.7093], ["O", 0.0059, 0.2126, 0.8742], ["Si", 0.7791, 0.8944, 0.5657], ["Si", 0.3709, 0.6232, 0.4982], ["O", 0.1085, 0.6315, 0.891], ["Si", 0.014, 0.3618, 0.7219], ["Si", 0.6179, 0.8533, 0.7497], ["O", 0.9485, 0.9986, 0.6728], ["O", 0.7299, 0.2009, 0.4307], ["O", 0.7147, 0.7602, 0.5624], ["Ba", 0.1348, 0.3267, 0.4812], ["Ba", 0.103, 0.7321, 0.554], ["O", 0.4522, 0.784, 0.9612], ["O", 0.2152, 0.2617, 0.55], ["O", 0.6606, 0.0813, 0.8917], ["O", 0.5838, 0.5234, 0.5731], ["O", 0.8874, 0.3771, 0.406], ["O", 0.1066, 0.6139, 0.6287], ["Si", 0.5165, 0.6672, 0.7302], ["Ba", 0.477, 0.1086, 0.7717], ["O", 0.703, 0.6719, 0.8294], ["O", 0.0626, 0.5236, 0.4298], ["O", 0.3129, 0.3043, 0.7782], ["Ba", 0.2643, 0.5514, 0.6896], ["O", 0.8314, 0.4579, 0.6221], ["Si", 0.1956, 0.218, 0.7691], ["O", 0.8483, 0.2383, 0.816], ["O", 0.4064, 0.1275, 0.5233], ["O", 0.24, 0.079, 0.7641], ["O", 0.4565, 0.2823, 0.9586], ["O", 0.313, 0.3215, 0.8967], ["O", 0.6665, 0.7156, 0.7363], ["O", 0.3976, 0.1653, 0.6775], ["O", 0.6161, 0.6366, 0.9901], ["O", 0.7671, 0.7652, 0.4415], ["O", 0.0667, 0.4946, 0.7298], ["Si", 0.885, 0.2959, 0.5273], ["Si", 0.7205, 0.5208, 0.8352], ["Ba", 0.1957, 0.0139, 0.6925], ["O", 0.9138, 0.7512, 0.663], ["Si", 0.5489, 0.0007, 0.8766], ["O", 0.808, 0.9136, 0.6141], ["Si", 0.8145, 0.4019, 0.6643], ["O", 0.0083, 0.9669, 0.4332], ["Ba", 0.2511, 0.1172, 0.8718], ["O", 0.9428, 0.2532, 0.9581], ["O", 0.2226, 0.9148, 0.5414], ["O", 0.8321, 0.867, 0.8523], ["O", 0.3158, 0.291, 0.428], ["O", 0.2709, 0.4419, 0.9617], ["O", 0.5029, 0.035, 0.4371], ["Ba", 0.6698, 0.252, 0.5874], ["O", 0.721, 0.283, 0.6631], ["O", 0.0551, 0.8562, 0.6223], ["Si", 0.067, 0.7318, 0.6522], ["O", 0.0516, 0.6995, 0.4841], ["O", 0.7633, 0.4857, 0.9552], ["O", 0.4964, 0.5324, 0.4978], ["O", 0.6714, 0.883, 0.793], ["Ba", 0.9083, 0.6616, 0.7431], ["O", 0.033, 0.7934, 0.9468], ["Si", 0.3635, 0.8801, 0.9382], ["O", 0.5986, 0.8586, 0.8646], ["Si", 0.7039, 0.8195, 0.8336], ["O", 0.1256, 0.6152, 0.9854], ["O", 0.6229, 0.614, 0.4025], ["O", 0.9546, 0.3455, 0.6787], ["Si", 0.9803, 0.1816, 0.8302], ["O", 0.7653, 0.933, 0.9665], ["O", 0.4727, 0.8068, 0.748], ["Ba", 0.0725, 0.0687, 0.5719], ["O", 0.9102, 0.8988, 0.5438], ["O", 0.4006, 0.1893, 0.5986], ["O", 0.0976, 0.2343, 0.8056], ["O", 0.9533, 0.1933, 0.5], ["O", 0.4607, 0.5583, 0.7555], ["O", 0.295, 0.9747, 0.9663], ["Si", 0.3272, 0.2275, 0.6412], ["O", 0.1459, 0.7622, 0.6893], ["Ba", 0.3714, 0.4819, 0.8216], ["Si", 0.3575, 0.2264, 0.5544], ["Si", 0.9202, 0.893, 0.6433], ["O", 0.3493, 0.5865, 0.5451], ["O", 0.4952, 0.6379, 0.6857], ["O", 0.8989, 0.2422, 0.5713], ["Si", 0.1338, 0.6333, 0.4537], ["O", 0.1189, 0.119, 0.9874], ["O", 0.4676, 0.0628, 0.8434], ["O", 0.147, 0.1327, 0.4045], ["O", 0.4457, 0.9647, 0.9103], ["Ba", 0.8195, 0.0027, 0.4747], ["O", 0.7401, 0.3244, 0.5176], ["O", 0.2572, 0.8133, 0.9135], ["O", 0.4772, 0.4875, 0.9201], ["O", 0.668, 0.2696, 0.7638], ["O", 0.8003, 0.4982, 0.8732], ["O", 0.6865, 0.0038, 0.5532], ["Ba", 0.0641, 0.3861, 0.6041], ["O", 0.3698, 0.8723, 0.4015], ["O", 0.6405, 0.9724, 0.7256], ["O", 0.9609, 0.4283, 0.5248], ["O", 0.7604, 0.5007, 0.6941], ["O", 0.1888, 0.1728, 0.6353], ["O", 0.1182, 0.2549, 0.7293], ["Ba", 0.6855, 0.647, 0.6314], ["Si", 0.3772, 0.3882, 0.9327], ["Ba", 0.2392, 0.948, 0.4713], ["O", 0.9814, 0.0315, 0.825], ["Ba", 0.0006, 0.4365, 0.9113], ["O", 0.1957, 0.727, 0.4229], ["Si", 0.4742, 0.4952, 0.5453], ["Ba", 0.5327, 0.2541, 0.4686]]}, "structure_after_r2scan": {"lattice_angstrom": [[10.88, 0.0, 0.0], [0.0, 10.88, 0.0], [0.0, 0.0, 34.847]], "sites_fractional": [["Si", 0.0366, 0.0248, 0.3921], ["Si", 0.2504, 0.2306, 0.3903], ["Si", 0.9895, 0.4769, 0.3899], ["Si", 0.2753, 0.7747, 0.3827], ["Si", 0.483, 0.9774, 0.3949], ["Si", 0.7884, 0.2653, 0.3938], ["Si", 0.5405, 0.5282, 0.375], ["Si", 0.7314, 0.727, 0.3987], ["Si", 0.1326, 0.3701, 0.3523], ["Si", 0.3849, 0.1188, 0.3519], ["Si", 0.1292, 0.8832, 0.3488], ["Si", 0.3783, 0.6273, 0.3469], ["Si", 0.6401, 0.3606, 0.3515], ["Si", 0.8871, 0.1253, 0.3531], ["Si", 0.6313, 0.8725, 0.3568], ["Si", 0.878, 0.6288, 0.3562], ["Si", 0.0034, 0.2513, 0.3121], ["Si", 0.2556, 0.0051, 0.3108], ["Si", 0.9997, 0.7509, 0.3134], ["Si", 0.2486, 0.4976, 0.3117], ["Si", 0.5016, 0.2487, 0.3125], ["Si", 0.7523, 0.0004, 0.315], ["Si", 0.5106, 0.7582, 0.3118], ["Si", 0.7552, 0.5061, 0.3134], ["Si", 0.125, 0.125, 0.2732], ["Si", 0.375, 0.375, 0.2732], ["Si", 0.125, 0.625, 0.2732], ["Si", 0.375, 0.875, 0.2732], ["Si", 0.625, 0.125, 0.2732], ["Si", 0.875, 0.375, 0.2732], ["Si", 0.625, 0.625, 0.2732], ["Si", 0.875, 0.875, 0.2732], ["Si", 0.0, 0.0, 0.2342], ["Si", 0.25, 0.25, 0.2342], ["Si", 0.0, 0.5, 0.2342], ["Si", 0.25, 0.75, 0.2342], ["Si", 0.5, 0.0, 0.2342], ["Si", 0.75, 0.25, 0.2342], ["Si", 0.5, 0.5, 0.2342], ["Si", 0.75, 0.75, 0.2342], ["Si", 0.125, 0.375, 0.1951], ["Si", 0.375, 0.125, 0.1951], ["Si", 0.125, 0.875, 0.1951], ["Si", 0.375, 0.625, 0.1951], ["Si", 0.625, 0.375, 0.1951], ["Si", 0.875, 0.125, 0.1951], ["Si", 0.625, 0.875, 0.1951], ["Si", 0.875, 0.625, 0.1951], ["Si", 0.0, 0.25, 0.1561], ["Si", 0.25, 0.0, 0.1561], ["Si", 0.0, 0.75, 0.1561], ["Si", 0.25, 0.5, 0.1561], ["Si", 0.5, 0.25, 0.1561], ["Si", 0.75, 0.0, 0.1561], ["Si", 0.5, 0.75, 0.1561], ["Si", 0.75, 0.5, 0.1561], ["Si", 0.125, 0.125, 0.1171], ["Si", 0.375, 0.375, 0.1171], ["Si", 0.125, 0.625, 0.1171], ["Si", 0.375, 0.875, 0.1171], ["Si", 0.625, 0.125, 0.1171], ["Si", 0.875, 0.375, 0.1171], ["Si", 0.625, 0.625, 0.1171], ["Si", 0.875, 0.875, 0.1171], ["Si", 0.9967, 0.9968, 0.0774], ["Si", 0.2447, 0.2568, 0.078], ["Si", 0.9953, 0.5033, 0.0759], ["Si", 0.2497, 0.7501, 0.0782], ["Si", 0.4925, 0.004, 0.0795], ["Si", 0.7513, 0.2498, 0.0771], ["Si", 0.5007, 0.4954, 0.078], ["Si", 0.7511, 0.7528, 0.0768], ["Si", 0.1108, 0.3675, 0.0366], ["Si", 0.3721, 0.133, 0.0403], ["Si", 0.1248, 0.872, 0.0379], ["Si", 0.3671, 0.6151, 0.0406], ["Si", 0.6257, 0.3741, 0.037], ["Si", 0.8655, 0.114, 0.0379], ["Si", 0.6113, 0.8759, 0.0417], ["Si", 0.8773, 0.6351, 0.0338], ["Si", 0.0051, 0.2145, 0.9973], ["Si", 0.2275, 0.0261, 0.0044], ["Si", 0.036, 0.7321, 0.993], ["Si", 0.2262, 0.5089, 0.0013], ["Si", 0.5165, 0.2277, 0.9993], ["Si", 0.7125, 0.0081, 0.0003], ["Si", 0.5076, 0.7273, 0.0054], ["Si", 0.7279, 0.524, 0.9991], ["O", 0.3039, 0.3704, 0.6402], ["O", 0.9949, 0.7841, 0.8001], ["Ba", 0.6513, 0.6575, 0.917], ["O", 0.9004, 0.308, 0.7496], ["Ba", 0.7542, 0.5761, 0.5099], ["Ba", 0.6649, 0.311, 0.907], ["O", 0.0546, 0.8632, 0.8761], ["O", 0.619, 0.1234, 0.9862], ["O", 0.2571, 0.5503, 0.4719], ["O", 0.3855, 0.756, 0.49], ["Ba", 0.4484, 0.9022, 0.5476], ["Si", 0.1115, 0.7611, 0.9076], ["O", 0.4282, 0.3407, 0.5407], ["Ba", 0.8896, 0.0268, 0.9166], ["Si", 0.795, 0.3153, 0.7827], ["O", 0.7934, 0.4601, 0.7969], ["Ba", 0.5269, 0.3552, 0.7041], ["Si", 0.9723, 0.8715, 0.8349], ["O", 0.5985, 0.4332, 0.8421], ["Ba", 0.7912, 0.1147, 0.7094], ["O", 0.0183, 0.2032, 0.8739], ["Si", 0.764, 0.8848, 0.5649], ["Si", 0.3675, 0.6154, 0.4974], ["O", 0.1074, 0.6258, 0.8931], ["Si", 0.0107, 0.3491, 0.7205], ["Si", 0.6113, 0.8433, 0.749], ["O", 0.9348, 0.9867, 0.6735], ["O", 0.7286, 0.205, 0.4303], ["O", 0.6918, 0.7541, 0.563], ["Ba", 0.1206, 0.3179, 0.4786], ["Ba", 0.0869, 0.7202, 0.5529], ["O", 0.4473, 0.7756, 0.9639], ["O", 0.2013, 0.2499, 0.5471], ["O", 0.6633, 0.0717, 0.8918], ["O", 0.5716, 0.5061, 0.5742], ["O", 0.888, 0.3756, 0.4054], ["O", 0.0979, 0.6078, 0.627], ["Si", 0.5233, 0.6494, 0.7301], ["Ba", 0.4765, 0.1005, 0.7769], ["O", 0.6936, 0.6586, 0.83], ["O", 0.0569, 0.5227, 0.4304], ["O", 0.3136, 0.2982, 0.7756], ["Ba", 0.2576, 0.5447, 0.6858], ["O", 0.8249, 0.4518, 0.623], ["Si", 0.1981, 0.2082, 0.767], ["O", 0.8542, 0.2303, 0.8175], ["O", 0.3953, 0.1173, 0.5209], ["O", 0.2461, 0.0711, 0.7605], ["O", 0.458, 0.2797, 0.9587], ["O", 0.3189, 0.3283, 0.897], ["O", 0.6691, 0.713, 0.732], ["O", 0.3866, 0.165, 0.6735], ["O", 0.6183, 0.6331, 0.9916], ["O", 0.7654, 0.7649, 0.441], ["O", 0.0627, 0.4835, 0.7266], ["Si", 0.8735, 0.292, 0.5269], ["Si", 0.7234, 0.5086, 0.8362], ["Ba", 0.1891, 0.0083, 0.6903], ["O", 0.9038, 0.7412, 0.6616], ["Si", 0.5491, 0.9921, 0.8778], ["O", 0.7979, 0.905, 0.6131], ["Si", 0.8074, 0.3912, 0.6646], ["O", 0.9964, 0.9668, 0.432], ["Ba", 0.2539, 0.1143, 0.8836], ["O", 0.9413, 0.2451, 0.9571], ["O", 0.208, 0.9036, 0.5418], ["O", 0.8292, 0.8519, 0.8521], ["O", 0.312, 0.2847, 0.4283], ["O", 0.28, 0.4472, 0.9622], ["O", 0.5212, 0.0285, 0.4357], ["Ba", 0.657, 0.2412, 0.5863], ["O", 0.7118, 0.2741, 0.6625], ["O", 0.0446, 0.8504, 0.6217], ["Si", 0.0568, 0.7246, 0.6509], ["O", 0.075, 0.7117, 0.4814], ["O", 0.7707, 0.4856, 0.9568], ["O", 0.4947, 0.5267, 0.4985], ["O", 0.6726, 0.8683, 0.7916], ["Ba", 0.9077, 0.651, 0.7429], ["O", 0.0288, 0.7893, 0.9481], ["Si", 0.3636, 0.8725, 0.94], ["O", 0.5954, 0.8517, 0.863], ["Si", 0.7007, 0.807, 0.8329], ["O", 0.1286, 0.6143, 0.9858], ["O", 0.6247, 0.6125, 0.4023], ["O", 0.9463, 0.3295, 0.6781], ["Si", 0.9868, 0.1704, 0.8301], ["O", 0.7614, 0.9279, 0.9654], ["O", 0.4713, 0.7836, 0.7494], ["Ba", 0.0552, 0.0601, 0.5695], ["O", 0.8943, 0.8809, 0.5425], ["O", 0.3871, 0.1821, 0.5955], ["O", 0.1003, 0.2184, 0.8033], ["O", 0.9398, 0.1882, 0.4996], ["O", 0.485, 0.5366, 0.7567], ["O", 0.298, 0.9773, 0.9656], ["Si", 0.312, 0.2213, 0.6372], ["O", 0.136, 0.753, 0.6881], ["Ba", 0.3832, 0.4682, 0.822], ["Si", 0.3442, 0.2166, 0.5512], ["Si", 0.9089, 0.8842, 0.6427], ["O", 0.3409, 0.5777, 0.5441], ["O", 0.4906, 0.6198, 0.6862], ["O", 0.8864, 0.2381, 0.5708], ["Si", 0.1419, 0.628, 0.4513], ["O", 0.1207, 0.1173, 0.9865], ["O", 0.4599, 0.0592, 0.8476], ["O", 0.1427, 0.1298, 0.4042], ["O", 0.4524, 0.9497, 0.9122], ["Ba", 0.801, 0.9985, 0.4717], ["O", 0.7282, 0.321, 0.5175], ["O", 0.2538, 0.8103, 0.9155], ["O", 0.4912, 0.4862, 0.9212], ["O", 0.6709, 0.259, 0.7656], ["O", 0.8038, 0.4965, 0.8746], ["O", 0.6763, 0.9983, 0.5526], ["Ba", 0.0562, 0.3771, 0.6029], ["O", 0.37, 0.8745, 0.4017], ["O", 0.6203, 0.9692, 0.7271], ["O", 0.9493, 0.4245, 0.5241], ["O", 0.7565, 0.4872, 0.6958], ["O", 0.1757, 0.1598, 0.6324], ["O", 0.118, 0.2449, 0.7274], ["Ba", 0.6765, 0.6355, 0.631], ["Si", 0.3856, 0.392, 0.9332], ["Ba", 0.2158, 0.9291, 0.4708], ["O", 0.9782, 0.0202, 0.8262], ["Ba", 0.004, 0.4312, 0.9125], ["O", 0.2041, 0.7127, 0.4185], ["Si", 0.4639, 0.4841, 0.5451], ["Ba", 0.5254, 0.2458, 0.4672]]}, "definitions": "The barrier for holes is the channel's valence edge less the insulator's, and that for electrons is the insulator's conduction edge less the channel's. By our own rule, the glass's valence edge passes over one filled level for every 20 anions, which in oxides usually puts it 0.2 to 0.7 eV under the highest, and with nitrogen can put it further. Its conduction edge passes over up to as many empty levels that are spread over fewer than ten atoms.", "run_times": ["r²SCAN and HSE06 on the channel's crystal in our DFT code (8 atoms): 26 s on 16 vCPUs (Intel Xeon).", "melt, quench and vibrations of the glass with PET-MAD, 6 runs (105 atoms): 1,019 to 1,570 s each on 4 vCPUs (AMD EPYC, Intel Xeon).", "r²SCAN relaxation of the glass in our DFT code, 6 runs (105 atoms): 133 to 418 s each on 16 vCPUs (AMD EPYC).", "levels of the glass in our DFT code, once with HSE06 and twice with dielectric-dependent PBE0, 6 runs (105 atoms): 228 to 705 s each on 16 vCPUs (AMD EPYC, Intel Xeon).", "melt and quench of the insulator on the channel with PET-MAD, 10 runs (219 atoms): 953 to 1,199 s each on 16 vCPUs (AMD EPYC, Intel Xeon).", "r²SCAN relaxation of the stack in our DFT code, 10 runs (219 atoms): 134 to 570 s each on 16 vCPUs (AMD EPYC, Intel Xeon)."]}